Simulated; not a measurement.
{"formula": "Ce2Ac2O7", "space_group": "Fd-3m", "property": "refractive index and optical absorption", "method": {"name": "r²SCAN by independent particles, moved to HSE06's gap, without excitons, local fields, phonons or spin–orbit coupling", "program": "dft", "known_error": "In our tests on 54 crystals with direct gaps over 1.2 eV, it missed the refractive index measured below the gap by 3% on average, while Abbe numbers were about a quarter too high, and absorption near the edge was often only half the measured."}, "notes": ["r²SCAN misplaces the f levels of Ce, so the transitions from or to them are unreliable.", "The onsets share the error of HSE06's gap. In our three tests on gaps that end in an empty f level, HSE06 without spin–orbit coupling lay 0 to 1.1 eV above the measured optical gap.", "Coordinates of k are in the reciprocal axes of the conventional cell.", "The remaining notes are on the crystal's structure and ground state.", "The gap in r²SCAN is typically 20 to 30% too narrow, by our tests.", "With spin–orbit coupling a gap in r²SCAN is usually too narrow, so it needn't be nearer the real one than the gap without."], "caution": "Some of these results are doubtful; see the notes after them.", "structure": {"origin_choice": 2, "cell": {"a": 11.395}, "sites": [["Ce", "16c", 0, 0, 0], ["Ac", "16d", 0.5, 0.5, 0.5], ["O", "8b", 0.375, 0.375, 0.375], ["O", "48f", 0.3393, 0.125, 0.125]], "relaxed_in": "r²SCAN", "starting_structure": "a calculated one from the Alexandria database"}, "values": {"refractive_index_at_long_wavelengths": 2.06, "electronic_permittivity": 4.23, "refractive_index_at_589_nm": 2.11, "abbe_number": 25, "onset_of_direct_absorption_at_1_per_μm_eV": 4.24, "onset_above_band_gap_eV": 0.17, "onset_of_direct_absorption_at_10_per_μm_eV": 4.41, "direct_absorption_at_589_nm_per_μm": 0, "efficiency_of_an_ideal_solar_cell_0.5_μm_thick_by_direct_absorption_percent": 0.0}, "ground_state": {"method": "r²SCAN", "program": "dft", "energy_above_hull_meV_per_atom": 0, "magnetic_order": "none"}, "notes_on_the_results": {"notes": ["Every transition is moved up by 1.54 eV, which makes the least direct gap 4.10 eV, as in HSE06. The band gap in HSE06 is 4.06 eV, and without phonons nothing is absorbed between the two.", "The transition across r²SCAN's least direct gap, at a point near k = (0.87, 0, 0), is forbidden or nearly so: its Kane energy 2|p|²/m is under 0.01 eV. The first transition at that point whose mean Kane energy is 1 eV or more lies 1.77 eV higher.", "Up to 11 eV, the mean ε₂, smoothed by 0.1 eV, has peaks of 4.1 at 6.1 eV and 5.3 at 9.8 eV.", "Spin–orbit coupling, which is left out, narrows the least direct gap by 0.27 eV, and may move the onsets by as much."]}, "run_times": {"this_property": ["HSE06 single point with band energies (22 atoms, 3×3×3 k-mesh, bands at 4 k-points): 5.6 min on 32 vCPUs (Intel Xeon).", "r²SCAN single point with independent-particle optics, 2 runs (22 atoms, 4×4×4 k-mesh): 50 s (1 k-point for the optics, 134 empty bands) and 9.6 min (171 empty bands, k·p interpolation between the k-points) on 4 vCPUs (Intel Xeon).", "Together these used 3.7 vCPU-hours."]}}